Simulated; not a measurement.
{"step": "MoH2Cp2* + O* → MoH2(cyclo[CCHCHCHCH])(Cp)* + OH*", "covered_by": "O*, 20 in the cell, or 11.4 a nm²", "abbreviations": {"Cp": "cyclopentadienyl, C5H5"}, "face": "Mo(110)", "about": "Part of a network of reactions for the thermal atomic layer deposition of Mo on itself. The slab was cut from the crystal at rev-vdW-DF2's lattice (a = 3.149 Å), and is 6.7 Å thick, with its lowest 50% of atoms held. In rev-vdW-DF2's tests of this slab with Cl, CO and an adatom, a finer k-mesh than the energies' moved an energy of adsorption by up to 0.03 eV (1.5%), a wider cell (where the site was the same) by 0.02 eV (0.8%), and more held layers by 0.02 eV (0.9%), where the percentages are of those energies' mean size. ", "method": "Plane-wave PAW DFT in our DFT code. rev-vdW-DF2 made the structures and vibrations, from starts that learned potentials proposed, and r²SCAN+rVV10, optB88-vdW and RPBE are single points on those structures. optB88-vdW is close kin to rev-vdW-DF2, so their agreement shows little. RPBE has no dispersion, so it binds large fragments too weakly, to the slab and to each other. A star marks what is adsorbed. Energies are electronic, with no zero-point energy unless they say so. PET-MAD ran with D3 dispersion. The slab is Mo100, with its lowest 50 atoms held, in a cell of 1.75 nm² by 25 Å, with a dipole correction. Its k-mesh is 2×2 shifted for structures and 3×3 for energies, which are extrapolated from a Gaussian smearing of 0.2 eV. Each energy had a search for lower electronic states. rev-vdW-DF2's also tested for a magnet, and the other methods have spin only where it found one. In a bond or a structure the slab's atoms are marked (s) and the layer's (l), and z is from the slab's highest atom under the layer alone. Atoms count as bonded within 1.22 times the sum of their covalent radii plus 0.1 Å, and hollows of different stacking aren't told apart. Wavenumbers are with the slab held still, so by the reduced mass the stretch of a bond to one of its atoms is too low, by up to about half where that atom is much the lighter. The layer is held still too, so the stretch of a heavy atom's bond to one of its light atoms can be several times too low. The layer's copies are spectators, and whatever the equation names is added to them. Every structure has that same count, which stay whole on the slab but are arranged anew, and its energy is taken against the layer alone, as its own search arranged it, which needn't be the lowest way. What is added can squeeze the spectators into the rest of a small cell, which can cost more than on a wide face at this coverage. Only a metal atom that is added, bare or in a complex, may bond to spectators, and not if one of its ligands is their like. Any other bond to one counts as another species, and so as another step. Whether such a layer would form, or last at a process's temperature, isn't tested here. Each reactant and product is at its lowest found, in a cell of its own with the whole layer. But MoH2Cp2* was sought by landing the free molecule, so a lower form may lie behind a barrier. A path may pass through such a form, and the values still count from the given one.", "the_layer_alone_in_rev-vdW-DF2": {"copies_by_their_bonds": {"O to 3 Mo": 16, "O to 4 Mo": 4}}, "search": "The learned potential PET-MAD began 18 scans and 40 guesses with the bonds half made, tried tops in 112 further arrangements of the spectators, and refined the lowest. A further search put DFT's top on the clean face among the spectators. Another search began from a low pose of MoH2Cp2* that DFT had relaxed. DFT tried only the lowest few paths, and a lower one may exist. Moves between sites, of the spectators too, are taken to be faster than the step.", "known_errors": ["Against 15 barriers of small molecules on Ru, Rh, Ir and NiAl, derived from measurements (three are those of functionals that match molecular beams, one of them RPBE), the mean absolute error was 0.41 eV (46% of the mean size) in rev-vdW-DF2, 0.50 (55%) in r²SCAN+rVV10, 0.35 (39%) in optB88-vdW and 0.16 (18%) in RPBE. On average rev-vdW-DF2 put the 7 from the gas 0.56 eV (77%) too low, the 5 splittings on the surface 0.29 eV (31%) too low and the 3 recombinations 0.28 eV (22%) too high. In rev-vdW-DF2, 29 differences between them of over 0.2 eV (0.87 on average) were 58% off, and 86% had the right sign. So rev-vdW-DF2 missed our pass mark (0.2 eV and 25%, with differences under 50% off and 85% right in sign). RPBE met it. Trends between faces are barely tested. No measured case had a halogen, a precursor or a large ligand, or was on Mo or a silicide.", "In all 26 whole reactions that were checked against tabulated enthalpies (of metal halides, carbonyls and RuO₄), all four methods put the way from the gaseous precursor to the film too far uphill, by a mean 1.6 to 1.9 eV a molecule (47% to 57% of the mean size). Their spread doesn't show this error, and how it's shared among the steps is unknown.", "That check is of clean faces. Among spectators only two values were checked, water's binding among O on Ru and CO's barrier to burning among O on Rh (with 0.44 of a layer, against the measured 0.5), and the mean absolute error was 0.18 eV (20% of the mean size) in rev-vdW-DF2, 0.33 (37%) in r²SCAN+rVV10, 0.18 (21%) in optB88-vdW and 0.27 (30%) in RPBE. These are too few for a pass.", "A lower arrangement may exist. A fragment that is no step's reactant has seldom had such a start.", "Of 161 random states and tops on covered faces, a search twice as long from another seed found one lower by over 0.1 eV for 29 (18%), by 1.12 eV at most, and only a higher one for 25. It found one for 1 of the 2 that had none.", "In 14 random cases with no spin in the narrower cells, VASP's r²SCAN+rVV10 gave the saddles' heights over their two ends within 0.008 eV of this program's on average (1.0% of their mean size), and 0.04 eV at worst."], "outcome": "The top is a saddle that was converged on DFT's forces, with a negative curvature along its mode. DFT relaxations from its two sides gave the structures before and after it. Those could stop at 0.05 eV/Å, so either may be a shelf and no true minimum.", "top_above_the_reactants_eV": {"clean": {"rev-vdW-DF2": 1.55, "r²SCAN+rVV10": 1.65, "optB88-vdW": 1.55, "RPBE": 1.58}}, "rates": {"about": "By transition-state theory, at kT/h over the highest in free energy of the top and the two sides, with no tunnelling, diffusion or count of equivalent paths. Where two fragments meet, a constant is per site, and is to be multiplied by both coverages. The adsorbate's atoms vibrate harmonically on a rigid slab, with imaginary modes and those under 50 cm⁻¹ raised to that, which understates the entropy of what is loosely bound. They leave out the layer's own vibrations and the entropy of its arrangements. The products apart have no energy here, so no rise to them is counted.", "°C": [200, 300, 400]}, "in_rev-vdW-DF2": {"apart": {"MoH2Cp2*": "Mo to 4 Mo; C to 1 Mo (×4); C to 2 Mo; H to 1 Mo; H to 2 Mo; Mo to a spectator's O", "O*": "O to 3 Mo"}, "along_the_path": {"before": {"eV_against_the_top_on_the_structures_mesh": -1.11, "parting_C20–H21_Å": 1.1, "forming_H21–O24_Å": 2.16, "bonded": "Mo to 4 Mo; C to 1 Mo; C to 2 Mo; C to 3 Mo; H to 1 Mo; H to 2 Mo; O to 3 Mo; Mo to a spectator's O"}, "top": {"eV_against_the_top_on_the_structures_mesh": 0.0, "parting_C20–H21_Å": 1.55, "forming_H21–O24_Å": 1.23, "bonded": "Mo to 4 Mo; C to 1 Mo (×2); C to 3 Mo; H to 1 Mo (×2); H to 2 Mo; O to 3 Mo; Mo to a spectator's O"}, "after": {"eV_against_the_top_on_the_structures_mesh": -0.87, "parting_C20–H21_Å": 3.31, "forming_H21–O24_Å": 0.98, "bonded": "Mo to 4 Mo; C to 1 Mo; C to 2 Mo; C to 3 Mo; H to 1 Mo; H to 2 Mo; O to 3 Mo; Mo to a spectator's O"}}, "at_the_top": {"bonds_to_the_slab_Å": {"Mo1–Mo(s)": [2.77, 2.87, 3.06, 3.23], "C12–Mo(s)": [2.65], "C18–Mo(s)": [2.31], "C20–Mo(s)": [2.31, 2.45, 2.48], "H21–Mo(s)": [2.04], "H22–Mo(s)": [1.89], "H23–Mo(s)": [1.94, 1.96], "O24–Mo(s)": [2.09, 2.15, 2.17]}, "own_bonds_Å": {"Mo1–C2": 2.35, "Mo1–C4": 2.38, "C2–C4": 1.42, "Mo1–C6": 2.41, "C4–C6": 1.43, "Mo1–C8": 2.41, "C6–C8": 1.42, "Mo1–C10": 2.37, "C2–C10": 1.43, "C8–C10": 1.42, "Mo1–C12": 2.39, "C12–C14": 1.46, "C14–C16": 1.37, "C16–C18": 1.43, "C12–C20": 1.5, "C18–C20": 1.5, "Mo1–H22": 1.69, "Mo1–H23": 2.0, "H21–O24": 1.23}, "bader_charge_e": -0.89, "bader_charges_e": {"Mo1": 1.24, "C2": -0.12, "C4": -0.12, "C6": -0.13, "C8": -0.07, "C10": -0.1, "C12": -0.26, "C14": -0.04, "C16": -0.01, "C18": -0.3, "C20": -0.56, "O24": -1.05}, "work_function_eV": {"the_layer_alone": 6.07, "with_it": 4.89}, "wavenumbers_cm-1": "1546i 50 77 94 134 139 163 180 198 225 244 251 272 299 304 336 359 405 490 511 550 576 580 599 688 693 706 707 799 801 805 820 826 847 871 888 892 928 947 981 998 1002 1014 1035 1053 1061 1088 1092 1121 1133 1139 1173 1244 1252 1257 1352 1363 1367 1389 1422 1426 1471 1922 2989 3006 3132 3134 3137 3146 3158 3180 3193", "to_the_nearest_spectators_Å": ["Mo1–O(l) 2.06", "H19–O(l) 1.92", "H22–O(l) 2.22"]}}, "notes": ["Some of the clean face's values are from a cell of another width."], "doubts": ["Some of these results are doubtful; see the notes after them."], "notes_on_the_results": {"doubts": ["MoH2Cp2* has a ring that lies on the surface, and holds its Mo by only one carbon, so it's well on the way to splitting.", "MoH2Cp2* on the clean face has a ring that lies on the slab, and holds its Mo by only one carbon, so it's well on the way to splitting.", "In rev-vdW-DF2 2 of 5 starts of MoH2Cp2* on the clean face didn't stay as they were. The lowest of those became MoH2(cyclo[CCHCHCHCH])(Cp)* + H*, 0.69 eV below the given state, which may be short-lived.", "On PET-MAD 19 of 64 starts of MoH2Cp2* on the clean face broke up, so it may split as it lands. Its state is only the lowest that stayed whole."]}, "run_times": ["a search for a fragment's layers with the learned potential PET-MAD (137 atoms): 3,365 s on 16 vCPUs (AMD EPYC).", "anneals by molecular dynamics, and relaxations with a learned potential, and not DFT (120 atoms): 127 s on one shared H100.", "relaxations with a learned potential, and not DFT (120 atoms): 2 s on one shared H100.", "rev-vdW-DF2 relaxation of a slab in our DFT code, 5 runs (120 atoms): 97 to 301 s each on 16 vCPUs (AMD EPYC).", "rev-vdW-DF2 single point on a slab in our DFT code, with a search for lower electronic states, 3 runs (120 atoms): 42 to 709 s each on 16 vCPUs (AMD EPYC).", "a search for a fragment's poses with the learned potential PET-MAD (123 atoms): 732 s on 16 vCPUs (AMD EPYC).", "a search for a step's saddles with the learned potential PET-MAD, 4 runs (124 to 144 atoms): 1,786 to 3,585 s each on 16 vCPUs (AMD EPYC, Intel Xeon).", "a search for a fragment's poses among spectators with the learned potential PET-MAD (143 atoms): 1,060 s on 16 vCPUs (AMD EPYC).", "rev-vdW-DF2 search for a saddle and its ends in our DFT code, with the learned potential PET-MAD choosing the steps, 4 runs (144 atoms): 1,450 to 10,578 s each on 16 vCPUs (AMD EPYC, Intel Xeon).", "r²SCAN+rVV10 single point on a slab in our DFT code, with a search for lower electronic states, 2 runs (120 to 144 atoms): 326 to 548 s each on 16 vCPUs (AMD EPYC).", "optB88-vdW single point on a slab in our DFT code, with a search for lower electronic states, 2 runs (120 to 144 atoms): 104 to 134 s each on 16 vCPUs (AMD EPYC).", "RPBE single point on a slab in our DFT code, with a search for lower electronic states, 2 runs (120 to 144 atoms): 109 to 114 s each on 16 vCPUs (AMD EPYC).", "a run of our DFT code that needed more memory (144 atoms): 494 s on 16 vCPUs (Intel Xeon).", "rev-vdW-DF2 single point on a slab in our DFT code, with a search for lower electronic states (144 atoms): 380 s on 32 vCPUs (AMD EPYC).", "rev-vdW-DF2 force constants of an adsorbate by finite differences in our DFT code, 4 runs (144 atoms): 2,133 to 4,281 s each on 16 vCPUs (AMD EPYC, Intel Xeon)."]}